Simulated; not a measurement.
{"formula": "MgZr3Co2", "space_group": "P4/mmm", "property": "altermagnetism and spin splitting", "method": {"name": "r²SCAN", "program": "dft", "known_error": "Its classing of a given order agreed with a second analysis for all 137 antiferromagnets in our tests, so it is as sure as the calculated order and structure."}, "notes": ["The remaining notes are on the crystal's structure and ground state.", "r²SCAN puts the magnetic metals Cr, Fe and Co too low in energy beside many of their compounds, so one that has been made can seem unstable, most of all where that element is among its competing phases.", "r²SCAN can give a metal moments that are too large, or that the real one lacks, and can choose the wrong order."], "structure": {"cell": {"a": 3.214, "c": 10.74}, "sites": [["Mg", "1a", 0, 0, 0], ["Zr", "1d", 0.5, 0.5, 0.5], ["Zr", "2h", 0.5, 0.5, 0.2021], ["Co", "2g", 0, 0, 0.3496]], "relaxed_in": "r²SCAN", "starting_structure": "a calculated one from the Alexandria database"}, "values": {"is_altermagnet": false, "largest_spin_moment_within_a_sphere_μB": 1.57}, "ground_state": {"method": "r²SCAN", "program": "dft", "energy_above_hull_meV_per_atom": 48, "magnetic_order": "antiferromagnetic"}, "notes_on_the_results": {"notes": ["In the calculated order, spins are parallel out to 7.19 Å, and opposed in all of the Co–Co pairs at 7.51 Å and in none at 7.88 Å. The real crystal's pattern can be another.", "It isn't an altermagnet, since a translation takes one spin's atoms to the other's, which makes the two spins' bands the same at every k-point. None of the orders that were searched is one."]}}